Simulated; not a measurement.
{"material": "amorphous SiO₂/largely crystalline HfO₂ with an oxide layer of 50% Dy and 50% Ta", "family": "dipole layers between amorphous silica and largely crystalline hafnia", "design": {"dopant": "Ta", "codopant": "Dy", "share": 50}, "added_cations_1e14_per_cm2": {"Dy": 3.63, "Ta": 3.63}, "method": "Learned potentials made this structure. NEP89 quenched the two films, and PET-MAD relaxed them, and then, with every mass set to 25 u, melted the middle of the stack at 5000 K, held it at 3200 K for 4.5 ps, cooled it to 1400 K in 9 ps and then to 100 K, and relaxed it. r²SCAN in our DFT code at 500 eV (PAW, Γ point, dipole correction) then relaxed it for up to 12 steps, towards 0.12 eV/Å. Atoms tagged 0 stayed where the potentials put them, and those tagged 2 moved as one body. The undoped stacks' and crystalline oxides' values were calculated beforehand in our DFT code, with the same PAW files. A threshold shift is the vacuum step of a blank, which is the same stack with a layer of HfO₂, less this stack's. The learned potential is poor for open 4f shells, so it melted Y in place of Dy, and only the DFT relaxation tells the two apart. There Dy is trivalent, with its 4f electrons held in the core, so their levels are left out of the gap.", "check_against_measurements": "This method missed its check: for six elements, differences between mean shifts were 0.32 V off, where 0.25 was allowed and predicting no change gives 0.44. That supports a large change's direction, and not its size. The other quantities are unchecked. Measured with Dy alone, in other stacks: about −0.25 V from a 1 nm cap, of which an unknown share reached the interface (Van Elshocht et al., Journal of Vacuum Science and Technology B 27, 209, 2009).", "limits": "There is no silicon channel, gate metal or fixed charge, and the layer was put at the interface by hand. The potentials have no explicit long-range electrostatics. PET-MAD's energies favour large dipoles more than r²SCAN's do, so it probably exaggerates differences between layers. The slab's free faces can set its gap. The melt's height is fixed by an assumed volume for each oxide, which the added thickness mostly repeats.", "note": "This is one small glass. Its step scatters from glass to glass by 0.6 to 1.2 V, depending on the layer, so only the mean of many is a prediction. A state's shares are as our DFT code divides it among the atoms, and another division would give other shares.", "caution": "Some of these results are doubtful; see the notes after them.", "zero_of_the_shifts": "The blank only adds HfO₂ to HfO₂, which should shift nothing, yet its vacuum step lies 0.26 ± 0.05 V from that of the stack with no layer, for an unknown cause. So the zero of these shifts is unsure by about that much, and those from the blank were mostly more negative than the measured ones. This layer's mean shift is negative from the blank and positive from the stack with no layer, so the calculation doesn't show which way it moves a threshold.", "threshold_shift_of_all_cells_V": {"mean": -0.116, "standard_error": 0.074, "cells": 128, "mean_from_the_stack_with_no_layer": 0.149}, "r2SCAN": {"vacuum_step_hafnia_less_silica_eV": -2.796, "slab_gap_eV": 3.616, "highest_filled_state_shares": {"O": 0.95, "Si": 0.03, "Hf": 0.01, "Ta": 0.0, "Dy": 0.01}, "lowest_empty_state_shares": {"O": 0.38, "Si": 0.0, "Hf": 0.27, "Ta": 0.34, "Dy": 0.01}, "threshold_shift_V": 1.178, "largest_force_left_eV_per_angstrom": 0.421, "dopants": {"Dy": {"effective_coordination_number": 5.74, "oxygen_bond_angstrom": 2.284, "share_of_its_oxygens_on_Si": 0.35, "share_of_its_oxygens_on_Hf": 0.45}, "Ta": {"effective_coordination_number": 5.14, "oxygen_bond_angstrom": 1.951, "share_of_its_oxygens_on_Si": 0.0, "share_of_its_oxygens_on_Hf": 0.71}}, "Si_O_Si_bridges": 44, "oxygens_on_one_Si": 8, "O_O_bonds": 0}, "structure_from_the_learned_potentials": {"cell_angstrom": [10.5, 10.5, 29.0], "elements": "O O O O Si O Si O O O O O Si O O Si Si Si O Si Si O O O Si O Si O O Si O O O Si O O O O O Si Si O O Si O O O O O Si Si O O O O O O Si Si O Si O O O Si Si O O Si O O Si O O Hf Hf O O O O O O O O O Hf Hf O Hf O Hf Hf Hf Hf O O Hf O Hf O O O O O O O O Hf Hf O Hf Hf Hf O O O Hf O O O O O O Hf O Hf O O O O O O Hf Hf O O O Hf O O O O Hf Hf O O Ta O O O O Dy Dy Ta O Ta O O O O O O Dy O O Dy O Ta", "tags": "101100001101111010111001000011101101111100010001011101000000111001010010112112121122211212111222212212111212222211222221211211111212212111122212111111111111111111111111", "positions_angstrom": [[4.215, 8.588, 9.92], [8.443, 6.073, 7.604], [5.67, 4.47, 11.762], [5.368, 0.24, 11.44], [9.724, 2.888, 8.085], [2.887, 0.908, 7.79], [4.263, 3.494, 6.758], [10.034, 6.24, 5.594], [0.622, 9.199, 9.986], [2.535, 2.129, 12.805], [4.219, 4.968, 6.091], [9.53, 6.519, 10.068], [3.637, 1.738, 8.966], [5.613, 6.368, 9.861], [9.642, 8.307, 12.004], [7.697, 0.242, 5.615], [2.332, 0.887, 11.799], [8.454, 5.959, 5.971], [7.242, 1.897, 10.722], [2.775, 6.337, 12.295], [4.897, 7.79, 13.815], [3.634, 6.554, 7.952], [2.22, 6.694, 5.788], [0.834, 0.241, 12.029], [1.938, 1.7, 6.703], [7.77, 4.581, 5.381], [6.352, 8.117, 5.875], [4.83, 7.526, 5.73], [7.605, 4.771, 9.783], [6.222, 0.773, 10.202], [9.662, 2.761, 11.653], [3.028, 2.708, 6.002], [8.906, 8.766, 8.685], [8.878, 5.46, 9.033], [8.655, 2.882, 6.898], [9.318, 1.822, 9.202], [4.245, 8.994, 14.705], [2.317, 4.811, 12.674], [2.766, 1.533, 10.32], [8.871, 1.727, 10.752], [7.491, 9.409, 8.258], [9.236, 10.458, 5.172], [0.541, 7.594, 7.689], [10.31, 9.684, 11.333], [6.641, 9.567, 5.143], [3.904, 3.24, 8.35], [10.012, 4.357, 8.72], [6.845, 9.912, 9.61], [6.643, 8.289, 7.458], [4.133, 6.965, 9.534], [6.552, 5.45, 10.848], [3.128, 9.979, 11.981], [7.672, 0.173, 7.249], [7.6, 6.351, 11.844], [0.144, 10.117, 7.456], [0.609, 8.67, 5.288], [5.844, 3.1, 6.587], [0.024, 8.908, 8.537], [0.727, 7.261, 6.088], [7.322, 1.73, 5.063], [9.227, 6.718, 11.652], [1.829, 7.519, 12.743], [3.151, 6.349, 10.693], [1.306, 0.767, 5.531], [0.179, 10.134, 5.826], [4.476, 9.38, 11.348], [0.671, 2.4, 7.504], [10.114, 5.78, 12.607], [3.73, 6.478, 6.355], [7.495, 7.1, 5.329], [5.168, 1.269, 9.104], [7.357, 3.101, 5.969], [9.726, 7.153, 18.2], [1.969, 1.541, 19.549], [7.3, 7.017, 23.509], [0.972, 3.313, 19.788], [2.602, 4.173, 19.073], [8.448, 1.768, 23.937], [3.232, 6.612, 16.258], [8.774, 3.519, 22.124], [5.148, 4.247, 17.923], [7.149, 7.706, 19.011], [3.198, 5.264, 23.934], [0.8, 3.515, 21.931], [0.761, 8.767, 23.89], [5.346, 0.115, 19.004], [7.48, 5.551, 14.702], [8.449, 8.766, 23.937], [8.8, 1.789, 18.52], [6.049, 3.52, 21.924], [8.038, 8.954, 14.659], [5.724, 3.477, 19.755], [0.581, 7.065, 19.743], [7.3, 3.518, 23.51], [3.204, 8.771, 23.933], [6.008, 8.769, 23.878], [4.64, 8.77, 22.404], [9.985, 1.703, 20.231], [9.892, 8.768, 22.415], [3.203, 1.768, 23.933], [4.129, 6.79, 18.504], [3.519, 3.518, 22.116], [7.366, 0.158, 18.877], [1.427, 8.649, 16.294], [9.959, 8.754, 20.275], [3.524, 7.018, 22.124], [1.902, 8.693, 19.199], [4.639, 1.77, 22.403], [7.303, 0.016, 23.51], [0.759, 1.769, 23.892], [9.891, 1.769, 22.416], [2.053, 3.516, 23.514], [8.599, 8.878, 18.422], [3.344, 3.862, 16.23], [8.772, 7.021, 22.119], [6.003, 5.268, 23.881], [2.053, 7.018, 23.514], [6.05, 7.016, 21.922], [0.802, 7.02, 21.93], [5.082, 5.256, 20.378], [3.523, 0.02, 22.117], [5.067, 1.345, 17.336], [9.952, 9.37, 14.532], [2.058, 0.017, 23.515], [8.757, 7.077, 14.449], [5.536, 7.164, 19.836], [10.456, 5.219, 20.237], [1.614, 6.3, 18.11], [4.888, 1.699, 20.154], [0.755, 5.272, 23.882], [4.111, 9.475, 17.545], [8.446, 5.27, 23.933], [4.637, 5.267, 22.406], [4.138, 0.222, 15.746], [6.007, 1.77, 23.877], [4.813, 8.98, 20.212], [8.115, 5.354, 16.535], [9.937, 5.32, 17.215], [9.058, 1.384, 16.584], [8.776, 0.018, 22.124], [0.802, 0.017, 21.934], [6.051, 0.017, 21.924], [0.924, 10.445, 19.814], [9.887, 5.271, 22.409], [2.391, 0.796, 15.896], [0.346, 5.403, 15.551], [2.754, 8.048, 17.415], [5.256, 8.386, 12.346], [10.15, 10.429, 18.251], [10.222, 3.442, 18.144], [7.509, 3.094, 19.219], [4.194, 3.716, 13.148], [0.38, 0.234, 15.908], [5.294, 3.135, 16.181], [8.032, 9.059, 16.573], [3.323, 5.134, 17.597], [9.029, 0.143, 11.137], [8.305, 3.811, 14.036], [7.598, 0.49, 14.245], [7.127, 2.793, 16.254], [4.081, 6.429, 13.371], [6.32, 7.413, 14.52], [0.458, 7.336, 14.34], [4.781, 1.948, 14.764], [10.224, 1.976, 14.48], [0.32, 3.717, 13.115], [5.616, 4.528, 14.891], [8.387, 2.065, 14.883]]}, "structure_after_r2SCAN": {"cell_angstrom": [10.5, 10.5, 29.0], "elements": "O O O O Si O Si O O O O O Si O O Si Si Si O Si Si O O O Si O Si O O Si O O O Si O O O O O Si Si O O Si O O O O O Si Si O O O O O O Si Si O Si O O O Si Si O O Si O O Si O O Hf Hf O O O O O O O O O Hf Hf O Hf O Hf Hf Hf Hf O O Hf O Hf O O O O O O O O Hf Hf O Hf Hf Hf O O O Hf O O O O O O Hf O Hf O O O O O O Hf Hf O O O Hf O O O O Hf Hf O O Ta O O O O Dy Dy Ta O Ta O O O O O O Dy O O Dy O Ta", "tags": "101100001101111010111001000011101101111100010001011101000000111001010010112112121122211212111222212212111212222211222221211211111212212111122212111111111111111111111111", "positions_angstrom": [[4.142, 8.598, 9.848], [8.443, 6.073, 7.604], [5.657, 4.413, 11.754], [5.346, 0.178, 11.458], [9.724, 2.888, 8.085], [2.887, 0.908, 7.79], [4.263, 3.494, 6.758], [10.034, 6.24, 5.594], [0.63, 9.102, 10.003], [2.392, 2.076, 12.789], [4.219, 4.968, 6.091], [9.475, 6.502, 10.054], [3.615, 1.74, 8.971], [5.578, 6.376, 9.896], [9.507, 8.248, 11.988], [7.697, 0.242, 5.615], [2.246, 0.835, 11.774], [8.454, 5.959, 5.971], [7.243, 1.834, 10.744], [2.666, 6.252, 12.192], [4.848, 7.601, 13.661], [3.634, 6.554, 7.952], [2.22, 6.694, 5.788], [0.781, 0.125, 12.052], [1.938, 1.7, 6.703], [7.77, 4.581, 5.381], [6.352, 8.117, 5.875], [4.83, 7.526, 5.73], [7.561, 4.743, 9.734], [6.196, 0.734, 10.226], [9.716, 2.633, 11.584], [3.028, 2.708, 6.002], [8.906, 8.777, 8.7], [8.853, 5.435, 9.014], [8.655, 2.882, 6.898], [9.28, 1.79, 9.147], [4.209, 8.705, 14.657], [2.213, 4.722, 12.519], [2.716, 1.507, 10.315], [8.869, 1.647, 10.692], [7.491, 9.409, 8.258], [9.236, 10.458, 5.172], [0.541, 7.594, 7.689], [10.269, 9.589, 11.315], [6.641, 9.567, 5.143], [3.904, 3.24, 8.35], [10.012, 4.357, 8.72], [6.796, 9.882, 9.6], [6.643, 8.289, 7.458], [4.102, 6.967, 9.505], [6.502, 5.381, 10.809], [3.089, 9.955, 11.97], [7.672, 0.173, 7.249], [7.601, 6.193, 11.881], [0.144, 10.117, 7.456], [0.609, 8.67, 5.288], [5.844, 3.1, 6.587], [0.024, 8.908, 8.537], [0.727, 7.261, 6.088], [7.322, 1.73, 5.063], [9.228, 6.634, 11.642], [1.719, 7.407, 12.699], [3.075, 6.346, 10.615], [1.306, 0.767, 5.531], [0.179, 10.134, 5.826], [4.412, 9.355, 11.288], [0.671, 2.4, 7.504], [10.1, 5.66, 12.554], [3.73, 6.478, 6.355], [7.495, 7.1, 5.329], [5.137, 1.274, 9.159], [7.357, 3.101, 5.969], [9.721, 6.868, 17.661], [1.669, 1.274, 19.188], [6.958, 6.658, 23.051], [0.605, 2.973, 19.26], [2.022, 3.733, 18.078], [8.106, 1.409, 23.478], [2.553, 6.363, 15.849], [8.432, 3.16, 21.666], [4.809, 3.858, 17.52], [7.127, 7.19, 18.749], [2.856, 4.905, 23.476], [0.458, 3.156, 21.473], [0.419, 8.408, 23.431], [5.206, -0.242, 18.789], [7.452, 5.362, 14.176], [8.107, 8.407, 23.479], [8.428, 1.415, 18.046], [5.707, 3.161, 21.466], [8.051, 8.715, 14.349], [5.351, 3.087, 19.327], [0.397, 6.782, 19.336], [6.958, 3.159, 23.052], [2.862, 8.412, 23.475], [5.666, 8.41, 23.42], [4.298, 8.411, 21.945], [9.642, 1.375, 19.784], [9.55, 8.409, 21.956], [2.861, 1.409, 23.475], [4.294, 6.457, 17.624], [3.177, 3.159, 21.658], [7.204, -0.285, 18.598], [1.46, 8.608, 16.166], [9.708, 8.422, 19.852], [3.182, 6.659, 21.666], [1.735, 8.548, 18.903], [4.297, 1.411, 21.945], [6.961, -0.343, 23.052], [0.417, 1.41, 23.433], [9.549, 1.41, 21.958], [1.711, 3.157, 23.056], [8.392, 8.501, 17.986], [3.357, 3.787, 15.462], [8.43, 6.662, 21.66], [5.661, 4.91, 23.423], [1.711, 6.659, 23.056], [5.708, 6.657, 21.464], [0.46, 6.662, 21.472], [4.659, 4.911, 19.886], [3.181, -0.339, 21.659], [5.108, 1.095, 17.15], [9.961, 9.092, 14.513], [1.716, -0.342, 23.057], [8.804, 6.83, 14.398], [5.377, 6.74, 19.297], [10.174, 4.911, 19.677], [1.896, 6.213, 18.199], [4.506, 1.354, 19.805], [0.413, 4.913, 23.424], [4.056, 9.268, 17.363], [8.104, 4.911, 23.475], [4.295, 4.908, 21.947], [4.141, 0.002, 15.585], [5.665, 1.412, 23.419], [4.598, 8.489, 19.782], [7.799, 5.115, 16.156], [9.515, 4.933, 16.91], [8.853, 0.872, 16.176], [8.434, -0.341, 21.666], [0.46, -0.342, 21.476], [5.709, -0.342, 21.466], [0.629, 10.167, 19.411], [9.545, 4.912, 21.951], [2.444, 0.682, 15.746], [0.159, 4.941, 15.402], [2.7, 7.824, 17.246], [5.138, 8.27, 12.221], [9.911, 10.064, 17.838], [9.772, 3.011, 17.717], [7.141, 2.699, 18.878], [4.042, 3.654, 13.097], [0.399, 0.097, 15.682], [5.368, 2.887, 15.867], [7.624, 8.75, 16.236], [3.084, 4.855, 16.977], [9.025, 0.057, 11.03], [8.295, 3.553, 13.786], [7.611, 0.218, 13.817], [7.181, 2.497, 16.054], [3.989, 6.264, 13.252], [6.319, 7.18, 14.198], [0.553, 7.069, 14.448], [4.843, 1.659, 14.538], [10.207, 1.757, 14.306], [0.312, 3.593, 13.09], [5.715, 4.259, 14.623], [8.357, 1.766, 14.533]]}, "notes_on_the_results": {"known_limit": "Where our DFT code holds a lanthanide's 4f shell in the core, it uses pslibrary's PAW files with an added f projector. That projector was set by agreement with VASP, so a repeat in VASP isn't wholly independent. "}, "run_times": ["melt and quench of 2 cells with the learned potential PET-MAD, 64 runs (168 atoms): 2,017 to 6,355 s each on 4 vCPUs (AMD EPYC, Intel Xeon).", "r²SCAN relaxation in our DFT code, 128 runs (168 atoms): 111 to 1,017 s each on 16 vCPUs (AMD EPYC, Intel Xeon).", "HSE06 single point in our DFT code, 4 runs (168 atoms): 610 to 1,222 s each on 16 vCPUs (AMD EPYC, Intel Xeon)."]}